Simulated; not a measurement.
{"formula": "CaTi4O9", "space_group": "P4/n", "property": "lattice thermal conductivity", "of": {"temperature_K": 600}, "method": {"name": "the phonons' Boltzmann equation with three-phonon, four-phonon and isotope scattering, and wave-like tunnelling between branches, on forces from r²SCAN", "program": "The DFT code, phono3py 4.13 and FourPhonon 1.3, with our own scripts for the force constants", "known_error": "In our test of r²SCAN near 300 K on 44 crystals that are bonded in three dimensions, it lay typically 13% above single crystals' measured values and 50% above polycrystals', and one in ten was off by a factor of 2."}, "notes": ["The crystal is taken as perfectly ordered, and any mixing of its elements on one kind of site, as in a solid solution, would usually lower the conductivity, and greatly if their masses differ widely.", "The conductivity is a mean over directions, for the perfect lattice as it is at 0 K, whether or not that survives to this temperature.", "The force constants were fitted to the forces in 50 randomly displaced supercells, with Born charges found by perturbation theory with r²SCAN.", "The strongest bonds set the cubic forces' share, which says little of a loosely held atom.", "The carriers' medians are weighted by the heat that each mode carries, and that of the free path needn't be the product of the other two. These medians follow whichever modes still carry the heat, so more scattering can raise them.", "Branches are counted from the lowest at each wavevector.", "The phonons' mesh has 225 wavevectors, and a listed mode's share of the heat is that of all its equivalent wavevectors together. The modes nearest Γ also stand for the longer waves that the mesh misses, so their shares, and those of the lowest frequencies, depend on the mesh.", "Tunnelling between branches is in the conductivity, and is left out of the shares of the heat and of the medians.", "The grains' walls are taken to scatter every phonon. The values by axis within one grain have the bulk crystal's tunnelling.", "An element's sites are numbered in the order in which the structure lists them.", "Wavevectors q are in the reciprocal axes of the conventional cell.", "The remaining notes are on the crystal's structure and ground state.", "In a wide-gap oxide of Ti, V, Nb, Ta, Mo or W, the gap in r²SCAN is typically 0 to 15% below the measured edge of absorption, by our tests."], "caution": "The crystal's structure or ground state is in some doubt; see the notes after the results.", "structure": {"origin_choice": 2, "cell": {"a": 8.44, "c": 4.784}, "sites": [["Ca", "2c", 0.25, 0.25, 0.3318], ["Ti", "8g", 0.0384, 0.657, 0.1445], ["O", "2a", 0.25, 0.75, 0], ["O", "8g", -0.0028, 0.3235, 0.515], ["O", "8g", 0.0434, 0.1452, 0.0067]], "relaxed_in": "r²SCAN", "starting_structure": "a calculated one from the Materials Project"}, "values": {"conductivity_W_per_m_K": 3.2, "conductivity_by_axis_W_per_m_K": {"a": 3.6, "b": 3.6, "c": 2.4}, "isotopically_pure_conductivity_W_per_m_K": 3.2, "conductivity_in_100_nm_grains_W_per_m_K": 2.9, "conductivity_by_axis_within_one_100_nm_grain_W_per_m_K": {"a": 3.2, "b": 3.2, "c": 2.2}, "frequency_below_which_heat_is_carried_in_100_nm_grains_cm-1": {"50%": 92, "90%": 591}, "percent_of_heat_by_the_lowest_three_branches_in_100_nm_grains": 53, "lattice_thermal_diffusivity_mm2_per_s": 1.0, "isochoric_heat_capacity_MJ_per_m3_K": 3.1, "heat_carriers": {"median_free_path_nm": 8.4, "median_speed_km_per_s": 2.8, "median_lifetime_ps": 2.7, "percent_of_heat_capacity_that_carries_half_the_heat": 1.3}, "frequency_below_which_heat_is_carried_cm-1": {"50%": 74, "90%": 547}, "percent_of_heat_by_frequency_cm-1": {"0 to 100": 60, "100 to 200": 16, "200 to 300": 6, "300 to 400": 4, "400 to 500": 3, "500 to 600": 3, "600 to 700": 2, "700 to 800": 1, "over 800": 5}, "percent_of_heat_by_branch": {"1": 18, "2": 23, "3": 18, "4": 3, "5": 3, "6": 2, "7 to 84": 33}, "modes_that_carry_the_most_heat": [{"branch": 2, "at": "q = (1/5, 0, 0)", "equivalent_wavevectors": 4, "frequency_cm-1": 35, "speed_km_per_s": 4.8, "lifetime_ps": 13, "percent_of_heat": 5.4}, {"branch": 2, "at": "q = (1/5, 0, 1/9)", "equivalent_wavevectors": 8, "frequency_cm-1": 42, "speed_km_per_s": 4.4, "lifetime_ps": 7.5, "percent_of_heat": 4.2}, {"branch": 2, "at": "q = (1/5, 1/5, 1/9)", "equivalent_wavevectors": 8, "frequency_cm-1": 57, "speed_km_per_s": 4.7, "lifetime_ps": 5.7, "percent_of_heat": 3.3}, {"branch": 3, "at": "q = (1/5, 0, 1/9)", "equivalent_wavevectors": 8, "frequency_cm-1": 59, "speed_km_per_s": 5.2, "lifetime_ps": 4.2, "percent_of_heat": 3.3}, {"branch": 3, "at": "q = (1/5, 0, 0)", "equivalent_wavevectors": 4, "frequency_cm-1": 53, "speed_km_per_s": 5.7, "lifetime_ps": 5.7, "percent_of_heat": 3.2}, {"branch": 2, "at": "q = (1/5, 1/5, 0)", "equivalent_wavevectors": 4, "frequency_cm-1": 52, "speed_km_per_s": 5.0, "lifetime_ps": 7.9, "percent_of_heat": 2.9}, {"branch": 1, "at": "q = (1/5, 0, 1/9)", "equivalent_wavevectors": 8, "frequency_cm-1": 32, "speed_km_per_s": 2.9, "lifetime_ps": 12, "percent_of_heat": 2.9}, {"branch": 1, "at": "q = (1/5, 0, 0)", "equivalent_wavevectors": 4, "frequency_cm-1": 21, "speed_km_per_s": 2.8, "lifetime_ps": 13, "percent_of_heat": 1.8}], "heat_capacity_weighted_anharmonic_linewidth_percent_of_frequency": 3.3, "cubic_forces_at_classical_thermal_displacements_percent_of_harmonic": 21, "four_phonon_percent_of_heat_carrying_phonons_scattering": 11, "tunnelling_percent_of_conductivity": 27}, "ground_state": {"method": "r²SCAN", "program": "dft", "energy_above_hull_meV_per_atom": 114, "magnetic_order": "none"}, "notes_on_the_results": {"notes": ["The conductivity would be 14% higher without four-phonon scattering, and unchanged in the relaxation-time approximation.", "Our own correction for the longest sound waves, which phono3py's mesh samples poorly, gives 9% of the conductivity.", "Tunnelling isn't calculated again for the mean values without four-phonon scattering, with one isotope of each element and in grains, but is held at 0.87 W/(m K).", "By the fitted force constants, the lowest optical mode at Γ is 122 cm⁻¹, moving the atoms mostly along c, with 41% of its kinetic energy on Ti, 36% on O (19% on O3 and 17% on O2) and 23% on Ca; and the lowest mode of the waves that double the cell, at X, is 56 cm⁻¹, moving the atoms mostly along c, with 51% of its kinetic energy on Ti, 39% on O (18% on O2 and 17% on O3) and 10% on Ca.", "A separate calculation of its harmonic spectrum, by frozen waves, found no imaginary mode at its own wavevectors.", "The remaining notes are on the crystal's structure and ground state.", "Another structure of this formula, one built by analogy in space group Pmmn, lies 83 meV per atom below the crystal."]}, "run_times": {"this_property": ["Drawing of randomly displaced supercells: 2 s on 4 vCPUs (Intel Xeon).", "r²SCAN single point, 54 runs: from 9 s (84 atoms, 3 k-points) to 38 s (140 atoms, 4 k-points) on 16 vCPUs (AMD EPYC), summing to 18 min.", "r²SCAN DFPT permittivity and Born charges with their ground state (28 atoms, 24 k-points, further k-points of its own for the field's response): 18 s on 16 vCPUs (AMD EPYC).", "phono3py and FourPhonon, phonon Boltzmann transport with three-phonon scattering and randomly sampled four-phonon processes, after a fit of force constants to given forces (28 atoms, 225 three-phonon q-points): 5.0 min on 16 vCPUs (Intel Xeon).", "Together these used 6.2 vCPU-hours."]}}